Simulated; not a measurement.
{"formula": "La2TeS2", "space_group": "P-3m1", "property": "surface energy and band edges", "of": {"face": "(1 0 -1 0)", "termination": "half a plane of Te, with LaS at 1.36 Å beneath it as cut"}, "method": {"name": "r²SCAN+rVV10 on a slab, with HSE06 for the band edges that are marked so", "program": "dft", "known_error": "In our tests on ten faces, ionisation energies were on average 0.4 eV off in HSE06 and 0.8 in r²SCAN, and up to 1.1 and 1.7 too low (MgO), and seven faces' affinities 0.3 and 0.4 eV off on average, and up to 0.9 and 1.2; the surface energy is untested."}, "notes": ["The cut leaves half of one plane on each side, and a face that ends in a whole plane can have very different values.", "The cut breaks 8.1 La–Te (3.42 Å) and 5.4 La–S (2.83 Å) bonds per nm², for the two new faces together.", "The slab is bare and stoichiometric. A learned potential (PET-OMat) chose its cut and starting positions, from which r²SCAN+rVV10 relaxed it, with its middle held. A reconstruction may have been missed.", "The values leave out spin–orbit coupling.", "The remaining notes are on the crystal's structure and ground state.", "The gap in r²SCAN+rVV10 is typically 20 to 30% too narrow, by our tests."], "values": {"surface_energy_J_per_m2": 0.84, "ionisation_energy_eV": 5.62, "electron_affinity_eV": 3.5, "ionisation_energy_hse06_eV": 5.86, "electron_affinity_hse06_eV": 3.25, "gap_at_face_eV": 2.12, "tensile_surface_stress_averaged_over_directions_N_per_m": 0.2, "outer_atoms_move_out_from_slab_middle_A": {"Te": -0.12}}, "structure": {"cell": {"a": 4.72, "c": 7.802}, "sites": [["La", "2d", "1/3", "2/3", 0.2658], ["Te", "1a", 0, 0, 0], ["S", "2d", "1/3", "2/3", 0.6365]], "relaxed_in": "r²SCAN+rVV10", "starting_structure": "a guess, made by putting other elements into another crystal's structure, and relaxing or resizing it with learned potentials", "slab": {"atoms": 60, "thickness_A": 24.5, "surface_cell": {"a": 7.8, "b": 9.44, "gamma": 90.0}}}, "ground_state": {"method": "r²SCAN+rVV10", "program": "dft", "energy_above_hull_meV_per_atom": 0, "magnetic_order": "none"}, "run_times": {"this_property": ["The learned potential PET-OMat, first guess at the structure, which DFT may not use (5 atoms): 8 s on 4 vCPUs (Intel Xeon).", "The learned potential PET-OMat, screening and relaxations of candidate slabs, 3 runs (at most 128 atoms): from 28 s (1 face) to 1.9 min (12 faces) on 16 vCPUs, summing to 3.0 min.", "r²SCAN+rVV10 relaxation in a fixed cell, 5 runs (cell with vacuum): from 7 s (15 atoms, 16 k-points, 2 steps) to 42 s (60 atoms, 6 k-points, 4 steps) on 16 vCPUs, summing to 2.0 min.", "r²SCAN+rVV10 relaxation in a fixed cell (10 atoms, 16 k-points, cell with vacuum, 4 steps): 15 s on 4 vCPUs (Intel Xeon).", "r²SCAN+rVV10 single point, 5 runs (cell with vacuum): from 13 s (20 atoms, 15 k-points) to 18 s (40 atoms, 4 k-points) on 16 vCPUs (AMD EPYC), summing to 77 s.", "r²SCAN+rVV10 single point, 7 runs: from 8 s (10 atoms, 9 k-points, cell with vacuum) to 26 s (20 atoms, 9 k-points, cell with vacuum) on 4 vCPUs (Intel Xeon), summing to 96 s.", "r²SCAN+rVV10 single point with band energies, 3 runs (cell with vacuum): from 9 s (15 atoms, 25 k-points, bands at 12 k-points) to 58 s (60 atoms, 9 k-points, bands at 14 k-points) on 16 vCPUs (AMD EPYC), summing to 1.7 min.", "r²SCAN+rVV10 single point with band energies (5 atoms, 75 k-points, bands at 1 k-point): 7 s on 4 vCPUs (Intel Xeon).", "HSE06 single point with band energies (5 atoms, 75 k-points, bands at 2 k-points): 11 s on 16 vCPUs (AMD EPYC).", "HSE06 single point, 3 runs (cell with vacuum): from 9 s (10 atoms, 9 k-points) to 1.7 min (40 atoms, 4 k-points) on 16 vCPUs, summing to 2.7 min.", "Together these used 3.0 vCPU-hours.", "These runs were for 3 cuts of its faces together."]}}